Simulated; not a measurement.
{"formula": "CsRbSr2Bi2", "space_group": "P4mm", "property": "refractive index and optical absorption", "method": {"name": "r²SCAN+rVV10 by independent particles, moved to HSE06's gap, without excitons, local fields, phonons or spin–orbit coupling", "program": "dft", "known_error": "In our tests on 54 crystals with direct gaps over 1.2 eV, it missed the refractive index measured below the gap by 3% on average, while Abbe numbers were about a quarter too high, and absorption near the edge was often only half the measured."}, "notes": ["If p, d or f levels of Bi form a band edge, spin–orbit coupling mixes them, which can brighten a weak or forbidden transition, though not one that parity forbids, and can shrink the spread between polarisations.", "The onsets share the error of HSE06's gap. In our tests on 56 compounds of Tl, Pb or Bi, HSE06 without spin–orbit coupling missed the measured gap by 0.5 eV on average, and was usually too wide.", "The remaining notes are on the crystal's structure and ground state.", "Without spin–orbit coupling, the gap in r²SCAN+rVV10 of a compound of Pb, Bi or Po can be far wider than the real one, as it is in PbTe and Bi₂Te₃.", "With spin–orbit coupling a gap in r²SCAN+rVV10 is usually too narrow, so it needn't be nearer the real one than the gap without."], "caution": "Some of these results are doubtful; see the notes after them.", "structure": {"cell": {"a": 5.72, "c": 8.821}, "sites": [["Cs", "1a", 0, 0, 0], ["Rb", "1b", 0.5, 0.5, 0.2622], ["Sr", "2c", 0.5, 0, 0.6323], ["Bi", "1a", 0, 0, 0.4305], ["Bi", "1b", 0.5, 0.5, 0.836]], "relaxed_in": "r²SCAN+rVV10", "starting_structure": "a calculated one from the Open Quantum Materials Database"}, "values": {"refractive_index_at_long_wavelengths": 2.58, "electronic_permittivity": 6.65, "refractive_index_at_589_nm": 3.3, "refractive_index_at_589_nm_by_polarisation": {"across c": 3.22, "along c": 3.46}, "birefringence_at_long_wavelengths": 0.014, "birefringence_at_589_nm": 0.24, "abbe_number": null, "onset_of_direct_absorption_at_1_per_μm_eV": 1.66, "onset_above_band_gap_eV": 0.43, "onset_of_direct_absorption_at_10_per_μm_eV": 2.18, "direct_absorption_at_589_nm_per_μm": 7.5, "efficiency_of_an_ideal_solar_cell_0.5_μm_thick_by_direct_absorption_percent": 20.1}, "ground_state": {"method": "r²SCAN+rVV10", "program": "dft", "energy_above_hull_meV_per_atom": 15, "magnetic_order": "none"}, "notes_on_the_results": {"notes": ["Every transition is moved up by 0.15 eV, which makes the least direct gap 1.34 eV, as in HSE06. The band gap in HSE06 is 1.22 eV, and without phonons nothing is absorbed between the two.", "The transition across r²SCAN+rVV10's least direct gap, at Γ, is weak: its Kane energy 2|p|²/m is 0.02 eV, as a mean over polarisations (0.03 across c and 0.00 along c). That is summed over the 2 transitions within about 0.03 eV of the lowest. The first transition at that point whose mean Kane energy is 1 eV or more lies 0.28 eV higher.", "Direct absorption that is under 1 per μm, but can still matter in a thick piece, begins at the least direct gap of 1.34 eV.", "Some polarisation reaches 1 per μm at 1.64 eV, and at 1.81 eV all of them do, a spread of 0.17 eV. By axis, it is first reached at 1.64 eV across c and 1.81 eV along c.", "Up to 8 eV, the mean ε₂, smoothed by 0.1 eV, has peaks of 12 at 3.1 eV and 2.6 at 6.4 eV.", "Light of 589 nm lies above the direct gap, so the index there is the real part of a complex one, which we haven't tested and which can change fast with the wavelength. The mean index rises by 0.3336 from 656 to 486 nm, for an Abbe number of 6.9, which doesn't count, since the crystal absorbs at or near those wavelengths.", "Sunlight (AM1.5G) offers 38.8 mA/cm² above the band gap of 1.22 eV, of which a film 500 nm thick on a mirror, with no reflection at its front, absorbs 23.8 by direct transitions. With only the radiative loss of a perfect absorber with that gap, a film's efficiency would be 20.1%.", "Spin–orbit coupling, which is left out, narrows the least direct gap by 0.44 eV, and may move the onsets by as much. The absorption at 589 nm could then be much stronger. A solar cell's efficiency could be far from this one."]}, "run_times": {"this_property": ["HSE06 single point with band energies (6 atoms, 75 k-points, bands at 5 k-points): 16 s on 16 vCPUs (AMD EPYC).", "r²SCAN+rVV10 single point with independent-particle optics (6 atoms, 64 k-points, 92 bands, k·p interpolation between the k-points): 63 s on 4 vCPUs (Intel Xeon).", "r²SCAN+rVV10 single point with independent-particle optics (6 atoms, 64 k-points, 1 k-point for the optics, 23 empty bands): 31 s on 4 vCPUs (Intel Xeon).", "Together these used 11 vCPU-minutes."]}}